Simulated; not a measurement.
{"formula": "NaB3H8", "space_group": "Pmn2_1", "property": "second-order optical susceptibility", "method": {"name": "r²SCAN perturbation theory to third order, for the electrons at low frequency with the ions held, on the structure from r²SCAN+rVV10", "program": "The DFT code, with our own scripts for the figures over directions", "known_error": "In our tests on 17 crystals with gaps over 1.5 eV in r²SCAN, a main entry was typically 15% from the one measured with infrared light and at worst 3 times it, in NaNO₂, and small entries were far rougher."}, "notes": ["The response has local fields but no excitons, and keeps r²SCAN's own gap, which is about 6.2 eV on its k-mesh, though a mesh can miss the band edges.", "d is half of χ⁽²⁾, in Voigt's notation with x, y and z along a, b and c. Symmetry, and Kleinman's at low frequency, gives the entries that aren't listed, and all change sign in the inverted crystal.", "A powder's d is Kurtz and Perry's root mean square over orientations, which ignores phase matching. The largest d is a size, without its sign.", "Miller's ratio is the powder's d over the cube of the mean linear susceptibility.", "The groups that contain hydrogen are held in one orientation here. In a real crystal such groups often turn or are disordered, which can average their share of the effect away.", "The remaining notes are on the crystal's structure and ground state.", "The gap in r²SCAN+rVV10 is typically 20 to 30% too narrow, by our tests."], "caution": "The crystal's structure or ground state is in some doubt; see the notes after the results.", "values": {"powder_d_pm_per_V": 0.36, "largest_d_with_pump_and_harmonic_polarised_alike_pm_per_V": 0.57, "light_polarised_for_that_d": "at θ = 48° from z and φ = 90° from x", "d_pm_per_V": {"d32": -0.42, "d33": -0.33, "d31": -0.14}, "refractive_indices_for_light_polarised": {"along a": 1.683, "along b": 1.651, "along c": 1.614}, "miller_ratio_pm_per_V": 0.072}, "structure": {"cell": {"a": 7.587, "b": 5.768, "c": 4.394}, "sites": [["Na", "2a", 0, 0.0698, 0], ["B", "2a", 0, 0.496, 0.3828], ["B", "4b", 0.117, 0.7478, 0.5036], ["H", "2a", 0, 0.3206, 0.5338], ["H", "2a", 0, 0.4669, 0.1116], ["H", "4b", 0.1747, 0.7689, 0.7575], ["H", "4b", 0.1806, 0.5525, 0.4315], ["H", "4b", 0.1845, 0.8719, 0.3156]], "relaxed_in": "r²SCAN+rVV10", "starting_structure": "a measured one from the Crystallography Open Database"}, "ground_state": {"method": "r²SCAN+rVV10", "program": "dft", "energy_above_hull_meV_per_atom": 56, "magnetic_order": "none"}, "notes_on_the_results": {"notes": ["The remaining notes are on the crystal's structure and ground state.", "Its volume ends 8% smaller than in the measured structure from which it began, which is beyond the usual error."]}, "run_times": {"this_property": ["r²SCAN DFPT Raman tensors and χ⁽²⁾ with their ground state (24 atoms, 24 k-points, 60-point k-mesh for the density and further k-points of its own for the field's response): 30 s on 16 vCPUs (AMD EPYC)."]}}